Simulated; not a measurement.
{"formula": "HgCl", "space_group": "I4/mmm", "property": "the band gap in LAK, TASK, mTASK or HLE17, semilocal stand-ins for a hybrid", "method": {"name": "a meta-GGA made for gaps, starting from the crystal as relaxed in r²SCAN+rVV10", "program": "VASP 6.6.1", "settings": {"functional": "LAK"}, "run_in": "LAK", "in_general": "Each meta-GGA is self-consistent on the ground state's structure and magnetic order, without spin–orbit coupling. In our tests against measured gaps, mean errors for s–p semiconductors and wide-gap insulators were: TASK +0.1 and −0.5 eV, mTASK +0.4 and +0.5, LAK −0.2 and −2.4, HLE17 −0.3 and −1.7, and r²SCAN −0.6 and −2.5. All were low for oxides with empty d shells, and TASK averaged −0.7 in oxides and fluorides. VASP gives the levels, and our own scripts find the band edges. Any check in GPAW calls Libxc through a wrapper of our own for LAK and HLE17, and makes some of its PAW files afresh."}, "structure": {"cell": {"a": 4.411, "c": 11.014}, "sites": [["Hg", "4e", 0, 0, 0.1161], ["Cl", "4e", 0, 0, 0.3389]], "relaxed_in": "r²SCAN+rVV10", "starting_structure": "a measured one from the Crystallography Open Database"}, "values": {"band_gap_in_LAK_in_eV": 2.82, "excess_of_the_least_direct_gap_over_the_band_gap_in_LAK_in_eV": 0.7}, "notes_on_the_results": {"notes": ["Band gap in LAK, by VASP, on the structure that r²SCAN+rVV10 gave: 2.82 eV, indirect, from the zone-boundary point k = (0.5, 0, 0.5) to a point near k = (0, 0, 0.67). The least direct gap is 3.53 eV, at a point near k = (0, 0, 0.85). Here k is in the reciprocal axes of the conventional cell.", "Band gap in r²SCAN+rVV10 itself, by our DFT code in the ground state: 2.67 eV, indirect, from the zone-boundary point k = (0.5, 0, 0.5) to a point near k = (0.02, 0.02, 0.64)."]}, "run_times": {"this_calculation": ["VASP, LAK ground state and band-edge search (4 atoms, 75 k-points): 92 s on 16 vCPUs (AMD EPYC)."]}}